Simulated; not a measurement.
{"formula": "Ta5Ru", "space_group": "P4/mmm", "property": "orbital make-up of the electronic states", "method": {"name": "r²SCAN, with Löwdin's projections of the states", "program": "our DFT code", "known_error": "In our tests on 61 crystals, our DFT code and VASP agreed within 0.05 eV on a centre and 1 point on a share nine times in ten, but another choice of orbitals often changes a share by 10 to 60% of itself, and typically moves a centre by 0.1 eV, or by 0.3 for an early metal's d and 0.7 for a metal's p."}, "notes": ["Our DFT code projects the states on free atoms' orbitals, made orthogonal by Löwdin's method, and our own script averages over energy, so counts and shares are approximate.", "A shell's centre is the mean energy of the middle 80% of its filled states, over all its element's atoms, and its marks are the means around their 10% and 90% points. Its count includes its share of the bonds, so a formally empty shell has one too.", "Energies are from the Fermi level, and states are counted down to −12 eV, or −17 for Ta 5d. A shell may have gaps between its marks, so its centre is a mean and needn't be a level. Weight in a distant band can pull a mark far out, and the centre too.", "Densities of states are of both spins, and are converged to about 5%, except beside narrow peaks and in dips. Those at the Fermi level are averaged over about 0.1 eV, so beside a steep edge they take in its tail.", "The rest of the states lies in shells that aren't named, such as most elements' outer s, or in no orbital, as between the atoms. Most metals' empty p shells aren't projected on, so their neighbours' counts and shares take in part of that weight.", "These states are calculated without spin–orbit coupling, which would split Ta 5d."], "caution": "The crystal's structure or ground state is in some doubt; see the notes after the results.", "values": {"filled_shells": {"Ta 5d": {"electrons_per_atom": 4.0, "centre_eV": -2.1, "lower_mark_eV": -4.3, "upper_mark_eV": -0.5}, "Ru 4d": {"electrons_per_atom": 7.3, "centre_eV": -3.17, "lower_mark_eV": -4.8, "upper_mark_eV": -1.4}}, "states_at_the_fermi_level_per_eV_per_atom": 0.72, "mean_states_per_eV_per_atom_in_ranges_from_the_fermi_level": {"−1.5 to 0 eV": 1.08, "−0.3 to 0 eV": 0.81, "0 to 0.3 eV": 0.63, "0 to 1.5 eV": 0.77}, "shares_at_the_fermi_level_percent": {"Ta 5d": 76, "Ru 4d": 8, "the rest": 16}, "states_at_the_fermi_level_per_eV_per_atom_of_its_element": {"Ta 5d": 0.66, "Ru 4d": 0.33}}, "structure": {"cell": {"a": 3.22, "c": 9.949}, "sites": [["Ta", "1a", 0, 0, 0], ["Ta", "2g", 0, 0, 0.3415], ["Ta", "2h", 0.5, 0.5, 0.1699], ["Ru", "1d", 0.5, 0.5, 0.5]], "relaxed_in": "r²SCAN", "starting_structure": "a calculated one from the Alexandria database"}, "ground_state": {"method": "r²SCAN", "program": "our DFT code", "energy_above_hull_meV_per_atom": 20, "magnetic_order": "none"}, "notes_on_the_results": {"notes": ["Within 1.5 eV of the Fermi level the density of states, per eV and atom and averaged over about 0.1 eV, is highest (1.32) at −0.80 eV. Within 1.5 eV of the Fermi level it is lowest (0.53) at +0.65 eV.", "The remaining notes are on the crystal's structure and ground state.", "The crystal lies 20 meV per atom above another structure of this formula, one from Alexandria in space group C2/m."]}, "run_times": {"this_property": ["Our DFT code, r²SCAN single point with density of states (6 atoms, 484 k-points, 2,800-point k-mesh for the density of states): 34 s on 4 vCPUs (Intel Xeon)."]}}